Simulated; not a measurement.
{"formula": "CeCuAsH", "space_group": "P-3m1", "property": "Bader charges", "method": {"name": "r²SCAN, with Bader's analysis of the density", "program": "our DFT code", "known_error": "In our tests on over 100 crystals, our DFT code's and VASP's mean charges of an element differed by 0.01 e in the median, and by about 0.3 e at most, in perchlorates, where our DFT code's match a calculation with all the electrons."}, "notes": ["Sites are numbered by element in the order of the structure's list, and are given only where an element's atoms differ by 0.05 e or more.", "A Bader charge is not an oxidation state: in a salt it's usually smaller, and in an alloy it also counts how the atoms share the space.", "Our own script averages the atoms' charges, and gives any maximum of the density on a bond between two like atoms of a non-metal or metalloid to those atoms.", "Electrons between the atoms, as in an electride, count as an atom's unless the density has a maximum there.", "The remaining notes are on the crystal's structure and ground state.", "r²SCAN leaves the 4f electron of trivalent Ce at the Fermi level, which can make an insulator a metal. A partly filled 4f shell has several states in r²SCAN, and a calculation can end in one that is up to 0.1 eV per atom above the lowest.", "r²SCAN can give a metal moments that are too large, or that the real one lacks, and can choose the wrong order."], "caution": "The crystal's structure or ground state is in some doubt; see the notes after the results.", "values": {"mean_charges_e": {"Ce": 1.66, "Cu": -0.01, "As": -1.13, "H": -0.52}, "charges_of_unlike_sites_e": {"Ce1": 1.74, "Ce2": 1.58}, "mean_basin_volumes_Å3": {"Ce": 20.2, "Cu": 14.2, "As": 24.6, "H": 6.2}}, "structure": {"cell": {"a": 4.135, "c": 8.821}, "sites": [["Ce", "1a", 0, 0, 0], ["Ce", "1b", 0, 0, 0.5], ["Cu", "2d", "1/3", "2/3", 0.2347], ["As", "2d", "1/3", "2/3", 0.7134], ["H", "2d", "1/3", "2/3", 0.0485]], "relaxed_in": "r²SCAN", "starting_structure": "a calculated one, made by putting other elements into a structure from the Materials Project or the Crystallography Open Database and relaxing it with the learned potential PET-OMat"}, "ground_state": {"method": "r²SCAN", "program": "our DFT code", "energy_above_hull_meV_per_atom": 0, "magnetic_order": "ferromagnetic", "kind_of_order_is_decided_in_this_method": false}, "notes_on_the_results": {"notes": ["The remaining notes are on the crystal's structure and ground state.", "The magnetic order is undecided, since the lowest states are too close to rank with confidence.", "The magnetic order is in doubt, since the runs that ranked the orders may have filled the orbitals differently.", "The ground state's bands, in r²SCAN, touch or overlap only slightly, and that functional can close a real gap."]}, "run_times": {"this_property": ["Our DFT code, r²SCAN single point with Bader charges (8 atoms, 882 k-points, spin-polarised): 48 s on 16 vCPUs (AMD EPYC)."]}}